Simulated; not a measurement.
{"formula": "Tm3Ni6Al2", "space_group": "Im-3m", "property": "electric field gradients and quadrupole couplings", "method": {"name": "r²SCAN", "program": "our DFT code", "known_error": "In our tests on 74 crystals, 83 quadrupole couplings of various elements lay typically 10% from the measured ones, and within 25% four times in five, though small ones can be far off."}, "notes": ["The gradients are for atoms at rest. Vzz is the tensor's principal value of largest size. A coupling is the size of eQVzz/h, for the isotope's tabulated quadrupole moment Q (Stone, IAEA, INDC(NDS)-0833, 2021).", "The gradient at Ni is less sure than the known error says. In our repeats of gradients over 0.3 × 10²¹ V/m² that passed our other checks, our DFT code's and VASP's sizes differed by over a quarter at 17 of 48 sites of Ni and 12 of 44 of Ir, against 4% of all others.", "In our tests on five metals of lanthanides with 4f in the core, each relaxed in both codes, our DFT code's and VASP's gradients at atoms other than the lanthanide and Pt differed by up to a quarter, and small ones and their asymmetries by more.", "Any hyperfine field from the 4f moments of Tm is left out.", "The remaining notes are on the crystal's structure and ground state.", "Tm is calculated as trivalent, with its 4f electrons held in the core, so their moment and levels are left out. Its PAW file is pslibrary's, regenerated with an added f projector that was set by agreement with VASP."], "caution": "Some of these results are doubtful; see the notes after them.", "structure": {"cell": {"a": 8.774}, "sites": [["Tm", "12e", 0.2943, 0, 0], ["Ni", "24h", 0, 0.3347, 0.3347], ["Al", "8c", 0.25, 0.25, 0.25]], "relaxed_in": "r²SCAN", "starting_structure": "a calculated one from the Materials Project"}, "values": {"sites": {"Tm": {"Vzz_1e21_V_per_m2": null}, "Ni": {"Vzz_1e21_V_per_m2": -3.18, "asymmetry": 0.15, "isotope": "61Ni", "quadrupole_coupling_size_MHz": 12.4, "highest_NQR_line_MHz": 6.24}, "Al": {"Vzz_1e21_V_per_m2": 2.28, "asymmetry": 0.0, "Vzz_axis": "along ⟨111⟩", "isotope": "27Al", "quadrupole_coupling_size_MHz": 8.09, "highest_NQR_line_MHz": 2.43}}}, "ground_state": {"method": "r²SCAN", "program": "our DFT code", "energy_above_hull_meV_per_atom": 0, "magnetic_order_without_4f_moments": "none"}, "notes_on_the_results": {"notes": ["In 10²¹ V/m², Vzz comes out as +12.6 (asymmetry 0.00) at Tm. That isn't given as a value, since the 4f electrons are frozen as a round shell, which leaves out their own gradient.", "Among the atoms of Al, Vzz lies along 4 different directions.", "By Löwdin's projections, Al's p orbital along the axis of Vzz holds 0.87 electrons, and the two across it 0.87 each on average. These counts move charge from anions to cations, so they compare only between sites with like neighbours, and to about 0.03 electron. In our tests an imbalance of under 0.2 electron followed the gradient poorly.", "At Ni, a coarser mesh of k-points may change the gradient by up to a quarter, or by 0.04 × 10²¹ V/m² where it is small."]}, "run_times": {"this_property": ["Our DFT code, r²SCAN single point with electric field gradients (22 atoms, 500 k-points): 14 s on 16 vCPUs (AMD EPYC).", "Our DFT code, r²SCAN single point with electric field gradients (22 atoms, 7×7×7 k-mesh): 26 s on 4 vCPUs (AMD EPYC).", "Our DFT code, r²SCAN single point (22 atoms, 7×7×7 k-mesh): 52 s on 4 vCPUs (AMD EPYC).", "Together these used 8.9 vCPU-minutes."]}}